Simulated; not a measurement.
{"formula": "MnVO4", "space_group": "Cmcm", "property": "band gap", "method": {"name": "HSE06, without phonons or spin–orbit coupling", "program": "dft", "known_error": "In our tests on 44 magnetic insulators of 3d metals, HSE06 missed the measured gap, mostly an edge of absorption, by 0.7 eV on average, and was usually too wide."}, "notes": ["Whether the gap is direct is judged in the zone of the magnetic cell, which is twice as large as the crystal's primitive cell and folds its bands.", "HSE06 can hold up moments and open a false gap in a compound that is really a metal, as many with one d electron or a mixed valence are.", "The remaining notes are on the crystal's structure and ground state.", "r²SCAN+U can choose the wrong magnetic order, or give one to a crystal that really has none."], "caution": "The crystal's structure or ground state is in some doubt; see the notes after the results.", "structure": {"cell": {"a": 5.591, "b": 8.122, "c": 6.339}, "sites": [["Mn", "4a", 0, 0, 0], ["V", "4c", 0, 0.3521, 0.25], ["O", "8f", 0, 0.2286, 0.0365], ["O", "8g", 0.2425, 0.9739, 0.25]], "relaxed_in": "r²SCAN+U (U = 1.7 eV on Mn and 1 eV on V)", "starting_structure": "a calculated one from the Materials Project"}, "values": {"band_gap_eV": 1.67, "gap_type": "indirect", "least_direct_gap_eV": 1.72, "sizes_of_the_largest_moments_within_atomic_spheres_μB": {"Mn": 3.28}}, "ground_state": {"method": "r²SCAN+U", "program": "dft", "energy_above_hull_meV_per_atom": 19, "band_gap_eV": 0.42, "magnetic_order": "antiferromagnetic"}, "notes_on_the_results": {"notes": ["The remaining notes are on the crystal's structure and ground state.", "Another structure of this formula, one from the Materials Project in space group Imma, lies 13 meV per atom below the crystal."]}, "run_times": {"this_property": ["HSE06 single point with band energies (24 atoms, 36 k-points, bands at 2 k-points, spin-polarised): 40 s on 16 vCPUs (AMD EPYC)."]}}